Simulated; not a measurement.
{"formula": "SrHfS3", "space_group": "Pnma", "property": "dielectric response", "method": {"name": "r²SCAN perturbation theory, at 0 K", "program": "dft", "known_error": "In our tests against measurements, in r²SCAN, electronic permittivities over 5, in transition metals' compounds, were typically 16% too high (12 crystals), and static ones from 20 to 40 were 16% off (20, mostly measured at room temperature)."}, "notes": ["The indices and the reflectance, at normal incidence, hold well below the gap and above the vibrations, and the polarisability is by Clausius and Mossotti's relation. A single permittivity is a mean over directions, and the single index and the reflectance follow from the mean electronic permittivity. The principal indices are listed lowest first, and the birefringence is their spread.", "Tensors have x along a and y in the plane of a and b, and a Born tensor is that of the atom at its site's listed position, with a row for each direction of the field. An element's sites are numbered in the structure's order.", "The listed frequencies are harmonic, at Γ and transverse, with each degenerate set given once. Stability away from Γ wasn't calculated.", "The values leave out spin–orbit coupling.", "The remaining notes are on the crystal's structure and ground state.", "The gap in r²SCAN is typically 20 to 30% too narrow, by our tests.", "With spin–orbit coupling a gap in r²SCAN is usually too narrow, so it needn't be nearer the real one than the gap without."], "caution": "Some of these results are doubtful; see the notes after them.", "structure": {"cell": {"a": 7.088, "b": 9.746, "c": 6.741}, "sites": [["Sr", "4c", 0.0768, 0.25, 0.4768], ["Hf", "4a", 0, 0, 0], ["S", "4c", 0.4823, 0.25, 0.5941], ["S", "8d", 0.1981, 0.548, 0.694]], "relaxed_in": "r²SCAN", "starting_structure": "a calculated one from the Materials Project"}, "values": {"static_permittivity": 38.2, "electronic_permittivity": 7.33, "ionic_permittivity": 30.9, "refractive_index": 2.71, "principal_refractive_indices": [2.667, 2.72, 2.736], "birefringence": 0.069, "reflectance_below_the_gap": 0.212, "electronic_polarisability_Å3_per_formula_unit": 18.9, "static_permittivity_tensor": [[39.8, 0, 0], [0, 36.2, 0], [0, 0, 38.8]], "electronic_permittivity_tensor": [[7.49, 0, 0], [0, 7.4, 0], [0, 0, 7.11]], "born_charges_e": [{"site": "Sr", "mean": 2.48, "tensor": [[2.46, 0, 0.21], [0, 2.48, 0], [0.15, 0, 2.49]]}, {"site": "Hf", "mean": 6.73, "tensor": [[6.94, -0.03, -0.73], [-0.19, 6.86, -0.94], [0.89, 1.12, 6.41]]}, {"site": "S1", "mean": -3.08, "tensor": [[-1.71, 0, -0.28], [0, -5.5, 0], [-0.01, 0, -2.03]]}, {"site": "S2", "mean": -3.06, "tensor": [[-3.84, 0.1, 1.76], [0.09, -1.92, 0], [1.71, -0.06, -3.43]]}], "infrared_active_frequencies_cm-1": [49, 70, 76, 78, 80, 80, 124, 126, 127, 144, 150, 159, 163, 163, 168, 181, 185, 203, 220, 223, 237, 281, 289, 297, 303], "permittivity_that_each_adds": [1.1, 3.66, 4.05, 1.09, 1.3, 1.67, 0.37, 5.07, 3.78, 0.06, 0.06, 0.02, 1.33, 0.4, 2.23, 0.1, 1.19, 0.54, 0.15, 0.34, 0.21, 0.01, 0.73, 0.59, 0.86], "other_optical_frequencies_cm-1": [42, 63, 78, 85, 89, 94, 102, 111, 114, 125, 130, 138, 139, 147, 167, 173, 188, 191, 197, 212, 234, 237, 238, 246, 287, 294, 300, 306, 308, 396, 399, 421], "highest_polar_longitudinal_frequency_cm-1": 385}, "ground_state": {"method": "r²SCAN", "program": "dft", "energy_above_hull_meV_per_atom": 7, "magnetic_order": "none"}, "notes_on_the_results": {"notes": ["The k-mesh may be coarse for the vibrations. It wasn't refined further, since a small error in their forces would change the static permittivity by under 4%.", "Of the 30.9 that the ions add to the mean permittivity, 5.07 comes from the vibration at 126 cm⁻¹ (kinetic energy 76% S and 16% Sr), 4.05 from that at 76 cm⁻¹ (52% Hf, 30% Sr and 17% S) and 3.78 from that at 127 cm⁻¹ (39% S, 38% Sr and 23% Hf). The lowest vibration that adds 0.1 or more is at 49 cm⁻¹ (90% Hf), and adds 1.10. The polar vibrations' mean frequency, weighted by what each adds and taken over inverse squares, is 96 cm⁻¹.", "The lowest optical vibration's kinetic energy is 79% Hf and 12% S, and the highest one's 100% S.", "The structure's symmetry forbids piezoelectricity.", "The remaining notes are on the crystal's structure and ground state.", "The crystal lies 7 meV per atom above another structure of this formula, one from OQMD in space group Pnma too but with its atoms arranged differently."]}, "run_times": {"this_property": ["r²SCAN DFPT Γ-point phonons, permittivity and Born charges with their ground state (20 atoms, 36 k-points, further k-points of its own for the field's response): 3.1 min on 16 vCPUs (AMD EPYC)."]}}